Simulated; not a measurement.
{"defect": "Sc in place of Hf", "place": "0.6 Å into the amorphous HfO₂ from interface 2, amorphous InGa₃Zn₂O₈ over amorphous HfO₂", "stack": "amorphous HfO₂ on amorphous InGa₃Zn₂O₈", "series": ["an impurity on one Hf site of amorphous HfO₂ (at atom Hf169) in a stack of amorphous HfO₂ on amorphous InGa₃Zn₂O₈, by its element"], "model": "The clean cell has 260 atoms and is 11.0 × 11.0 Å in the plane. It repeats 14 Å of amorphous InGa₃Zn₂O₈ and 12 Å of amorphous HfO₂, with no vacuum. The periodic stack has 14 Å of amorphous InGa₃Zn₂O₈ and 12 Å of amorphous HfO₂, with two abrupt interfaces and no hydrogen. Both glasses were melted and quenched together, with walls to keep their cations from mixing, on the learned potential NEP89, and then annealed on the learned potential PET-MAD, while a restraint kept the layers from polarising along the normal. This one was chosen from 8 that r²SCAN relaxed, by their energies, gaps, built-in fields and odd coordinations. It was quenched as InGaZnO₄, and Ga then replaced half of the In, evenly in depth and on the sites with fewer neighbours. r²SCAN aged it by keeping whichever of 601 local disturbances lowered it, and relaxed its atoms and its period at a fixed area. The glass rearranged on that replacement, with atoms moving by up to 2.3 Å, so a site may have other neighbours than in the InGaZnO₄ stack. It is one model of many possible local structures.", "method": "Plane-wave PAW DFT in our DFT code, with waves that fade out about a cutoff of 510 eV and end at 561, the one k-point (¼, ¼, ¼) and 0.01 eV of Gaussian smearing. The meta-GGA r²SCAN and the screened hybrid HSE06 each relaxed all the atoms, at a fixed lattice. The learned potential PET-MAD, which knows no charge, relaxed 44 starts near this site and proposed 11 forms. Rough neutral single points, and then the relaxed states' orbitals, suggested which charges could be stable with the Fermi level between about -0.2 and 4.5 eV on HSE06's scale below. No charge past ±4 was tried, nor past ±2 in a cell that differs from the clean one only by an O atom or an added H. r²SCAN relaxed the likeliest forms, and some that were built by rule, with the charge +1, 0 or −1. In each charge that it held, it also relaxed any new form among the lowest two that another learned potential found from those forms and 32 or more distortions. That search had two rounds, whose starts and forms are counted together, repeats included. The second had more and other distortions, and handed up to twice as many forms to r²SCAN. HSE06 relaxed the lowest of them and further starts, with the charge +1, 0 or −1. Each charge's lowest state was then solved again, in every functional, with a free spin and a search for lower electronic states. A charge counts only if it stays at the defect. Its periodic images are removed by this study's own solution of Komsa and Pasquarello's model, with a Gaussian charge and a fitted dipole between layers of calculated permittivity, lined up at the far atoms. As a check, HSE06 relaxed each state again in a cell of twice the area, without that search. A layer's band edges are calculated apart, in the same functional on a k-mesh, and lined up by the potential at its inner atoms. They are the bulk material's, and lack a thin layer's confinement, though a monolayer's are those of the lone sheet. A crystal's have r²SCAN's shift from spin–orbit coupling, which nothing else has, and a glass's lie in the tails of its bands. No energy has vibrations or temperature.", "known_errors": "Against 10 measured levels of dangling bonds at Si and SiC under SiO₂, HSE06 was 0.58 eV off on average (28% of the gap). That failed our check, as it did no better between like cases than predicting no change. On Si its +1/0 levels were on average 0.31 eV too low (28%), and its 0/−1 levels 0.13 eV too high (12%). On SiC those of a C adatom over a second-layer C, which may not be the measured centre, were 2.01 eV too high (62%). Against 46 measured levels of main-group defects in bulk crystals, placed in the middle of such stacks' channels, HSE06 gave a value for 43, and was 0.13 eV off on average (7% of the gap). That missed our marks, but beat predicting no change between like cases. Against 24 measured levels of transition metals placed likewise, HSE06 was 0.18 eV off on average (13% of the gap). That passed our check. Against 9 measured levels in insulators, which are less surely assigned, HSE06 gave a value for 7, and was 0.54 eV off on average (8% of the insulator's calculated gap), mostly too low. That missed our marks, but beat predicting no change between like cases. Against 36 measured valence offsets at insulators, HSE06 was 0.73 eV off on average (36% of their size), mostly too low. That missed our marks, but beat predicting no change between like cases. HSE06's isotropic hyperfine couplings were a median of 22% from 9 measured ones. That missed our marks, but beat predicting no change between like cases. A 4×4 k-mesh moved r²SCAN's formation energies of seven defects by up to 0.03 eV (about 1%) in a stack on Si that is 12 Å wide, and a Si vacancy's by 0.18 eV (about 5%) in one of 11 Å. The search for forms had one round unless the method says two, and it can miss a lower one, above all in a glass. After one round, a harder search put some charge over 0.1 eV lower in r²SCAN in 18 of 70 random defects, by 0.55 eV on average (19% of those formation energies) and up to 1.3. After two, a third round did so in 8 of 50 others, by 0.47 eV on average (23% of those formation energies) and up to 1.0. A state with fewer than two unpaired electrons had our DFT code's light search for lower electronic states, and its standard one lowered none of 180 such states. In 139 defects, VASP's r²SCAN levels on the same structures differed by 0.02 eV on average (0.8% of the first layer's HSE06 gap).", "notes": ["In HSE06's charge +1 the stack's own anions have bonded to each other (O98–O133), which takes two holes. A level that makes such a bond may be the stack's own, and the search reaches it beside only some defects.", "The defect may have further levels in its own layer's wider gap, since a charge whose orbital lies in the bands of amorphous InGa₃Zn₂O₈ can't be kept on it here.", "A level within about 1 eV of an edge of amorphous HfO₂ may be that of a carrier which the glass traps by itself, beside the defect.", "In HSE06 the valence band of amorphous HfO₂ reaches into the gap of amorphous InGa₃Zn₂O₈, to 0.07 eV, so a level or a Fermi level under that lies in that band."], "conventions": "Edges, levels and orbitals count from each functional's own valence edge of amorphous InGa₃Zn₂O₈, where that layer comes nearest to the defect. A formation energy has the Fermi level there, and exchanges atoms with hcp Sc and hcp Hf. A solid element has its r²SCAN structure, a dense k-mesh, and no spin unless it's Cr, Mn, Fe, Co or Ni. A hybrid's energy for a metal is a doubtful zero, as the program often warned there of an unstable state, and its search lowered Co and Ni by 0.1 to 0.3 eV an atom. Atoms keep their numbers in the clean stack. The near atoms' places count from the defect's centre, with z across the layers. Each is at its periodic image nearest that, so a bond may cross the cell's edge. An IAO charge is an atom's charge in our DFT code's intrinsic atomic orbitals. A distortion includes any shift of whole layers against each other, which so small a cell can exaggerate.", "the_site_in_the_clean_stack_in_HSE06": {"atoms": [{"atom": "Hf169", "bonds_angstrom": ["O 1.991", "O 2.019", "O 2.087", "O 2.107", "O 2.166", "O 2.169"], "iao_charge": 1.53}]}, "band_edges_eV": {"HSE06": {"amorphous InGa₃Zn₂O₈": {"valence": 0.0, "conduction": 2.86}, "amorphous HfO₂": {"valence": 0.07, "conduction": 5.62}}, "HISS": {"amorphous InGa₃Zn₂O₈": {"valence": 0.0, "conduction": 3.81}, "amorphous HfO₂": {"valence": 0.14, "conduction": 6.49}}, "TASK": {"amorphous InGa₃Zn₂O₈": {"valence": 0.0, "conduction": 2.71}, "amorphous HfO₂": {"valence": -0.09, "conduction": 5.23}}, "r²SCAN": {"amorphous InGa₃Zn₂O₈": {"valence": 0.0, "conduction": 1.71}, "amorphous HfO₂": {"valence": -0.07, "conduction": 4.37}}}, "lowest held charges as the Fermi level rises through the gap of amorphous InGa₃Zn₂O₈": {"HSE06": ["+1", "−1"], "HISS": ["+1", "−1"], "TASK": ["0", "−1"], "r²SCAN": ["0", "−1"]}, "charge_transition_levels": [{"charges": "+1/0", "eV": {"HSE06": 0.98, "HISS": 1.62, "TASK": -0.45, "r²SCAN": -0.3}, "against amorphous InGa₃Zn₂O₈": {"in the gap": ["HSE06", "HISS"], "under the valence edge": ["TASK", "r²SCAN"]}, "in_HSE06": {"both_charges_can_be_the_lowest": false, "mass_weighted_distortion_angstrom_root_u": 16.4, "note": "The two charges differ in their bonds, so the distortion and any relaxation energy include that rebonding, which may have a barrier.", "from the edges of amorphous InGa₃Zn₂O₈, eV": {"over_valence": 0.98, "under_conduction": 1.88}, "from the edges of amorphous HfO₂, eV": {"over_valence": 0.91, "under_conduction": 4.65}, "eV in a cell of twice the area": 0.94}}, {"charges": "+1/−1", "eV": {"HSE06": 0.95, "HISS": 1.47, "TASK": -0.16, "r²SCAN": -0.04}, "against amorphous InGa₃Zn₂O₈": {"in the gap": ["HSE06", "HISS"], "under the valence edge": ["TASK", "r²SCAN"]}, "in_HSE06": {"both_charges_can_be_the_lowest": true, "mass_weighted_distortion_angstrom_root_u": 14.8, "note": "The two charges differ in their bonds, so the distortion and any relaxation energy include that rebonding, which may have a barrier.", "from the edges of amorphous InGa₃Zn₂O₈, eV": {"over_valence": 0.95, "under_conduction": 1.91}, "from the edges of amorphous HfO₂, eV": {"over_valence": 0.88, "under_conduction": 4.68}, "eV in a cell of twice the area": 0.89}}, {"charges": "0/−1", "eV": {"HSE06": 0.92, "HISS": 1.33, "TASK": 0.12, "r²SCAN": 0.23}, "against amorphous InGa₃Zn₂O₈": {"in the gap": ["HSE06", "HISS", "TASK", "r²SCAN"]}, "in_HSE06": {"both_charges_can_be_the_lowest": false, "mass_weighted_distortion_angstrom_root_u": 4.3, "from the edges of amorphous InGa₃Zn₂O₈, eV": {"over_valence": 0.92, "under_conduction": 1.94}, "from the edges of amorphous HfO₂, eV": {"over_valence": 0.85, "under_conduction": 4.71}, "at the fixed atoms of charge 0": {"vertical_level_eV": 2.39, "relaxation_energy_eV": 1.48}, "eV in a cell of twice the area": 0.83}}], "U = E(q+1) + E(q−1) − 2E(q), in eV, by q": {"0": {"HSE06": -0.06, "HISS": -0.29, "TASK": 0.57, "r²SCAN": 0.54}}, "charge_states": [{"charge": "+1", "formation_energy_eV": {"HSE06": 1.25, "HISS": 0.79, "r²SCAN": 2.42}, "in_HSE06": {"net_spin_moment_mu_B": 0, "atoms": [{"atom": "Sc261", "bonds_angstrom": {"O244": 1.979, "O186": 2.051, "O86": 2.103, "O94": 2.117, "O62": 2.209, "O98": 2.44}, "iao_charge": 1.39}, {"atom": "Ga10", "bonds_angstrom": {"O203": 1.816, "O107": 1.855, "O222": 1.882, "O231": 1.979, "O233": 2.032}, "iao_charge": 1.07, "iao_charge_in_the_clean_stack": 1.09}, {"atom": "O133", "bonds_angstrom": {"O98": 1.478, "Zn43": 2.166, "In38": 2.172, "Ga7": 2.181}, "bond_angles_degrees": [84.6, 93.8, 102.2, 106.5, 115.8, 146.3], "iao_charge": -0.5, "iao_charge_in_the_clean_stack": -0.88}, {"atom": "Ga13", "bonds_angstrom": {"O102": 1.849, "O206": 1.859, "O110": 1.958, "O222": 1.966, "O231": 2.021}, "iao_charge": 1.03, "iao_charge_in_the_clean_stack": 1.02}, {"atom": "O107", "bonds_angstrom": {"Ga7": 1.842, "Ga10": 1.855, "Hf152": 2.112}, "bond_angles_degrees": [102.8, 105.0, 135.4], "iao_charge": -0.77, "iao_charge_in_the_clean_stack": -0.79}, {"atom": "In32", "bonds_angstrom": {"O230": 2.079, "O233": 2.162, "O70": 2.169, "O93": 2.185, "O75": 2.378}, "iao_charge": 1.21, "iao_charge_in_the_clean_stack": 1.19}, {"atom": "O231", "bonds_angstrom": {"Ga10": 1.979, "Ga13": 2.021, "In24": 2.211, "Zn44": 2.279}, "bond_angles_degrees": [89.9, 91.4, 91.9, 98.9, 101.8, 159.1], "iao_charge": -0.88, "iao_charge_in_the_clean_stack": -0.94}, {"atom": "Zn49", "bonds_angstrom": {"O228": 1.925, "O96": 1.961, "O110": 2.02}, "bond_angles_degrees": [117.5, 118.0, 123.7], "iao_charge": 1.47, "iao_charge_in_the_clean_stack": 1.47}], "new_bonds_angstrom": {"Ga10–O231": 1.98, "In32–O233": 2.16, "O62–Sc261": 2.21, "O86–Sc261": 2.1, "O94–Sc261": 2.12, "O98–O133": 1.48, "O98–Sc261": 2.44, "Hf150–O207": 2.6, "O186–Sc261": 2.05, "O244–Sc261": 1.98}, "broken_bonds_angstrom": {"Ga10–O133": 3.17, "Ga13–O107": 2.99, "In32–O231": 2.63, "Zn49–O98": 2.86, "Hf151–O207": 2.92}, "largest_move_of_a_host_atom_angstrom": {"within 5 Å": 0.92, "beyond": 0.5}, "included_correction_for_periodic_images_eV": -0.04, "near_atoms_angstrom": {"Sc261": [-0.15, -0.02, 0.0], "O186": [1.45, 1.0, 0.76], "O244": [-0.46, 1.42, -1.32], "O94": [1.12, -1.59, -0.64], "O86": [-1.59, -1.24, -0.92], "O62": [-1.28, 0.96, 1.62], "O98": [-0.59, -1.98, 1.4], "Hf148": [-0.43, -3.07, -0.66], "O189": [2.45, 1.15, -1.85], "O208": [0.61, -0.39, -3.24], "Zn53": [2.63, -2.1, 0.57], "Zn44": [2.46, 0.41, 2.34], "O133": [-1.96, -2.04, 1.95], "Ga35": [-0.06, 2.23, 2.63], "Hf149": [-0.62, 3.36, -0.79], "In38": [-1.25, -0.53, 3.35], "O134": [0.61, 0.55, 3.54], "Ga31": [-2.8, 2.01, 1.21], "O110": [2.5, -1.67, 2.47], "Ga7": [-3.52, -2.6, 0.53], "O230": [3.26, 2.32, 1.97], "Zn49": [1.29, -3.07, 3.26], "O233": [-4.4, 1.04, 1.51], "O228": [-0.33, -2.47, 4.11], "O203": [-3.07, 0.41, 3.78], "O107": [-4.63, -1.46, 1.45], "O75": [-3.42, 3.02, 2.67], "Zn43": [-1.81, -3.65, 3.38], "Hf152": [-5.35, -0.11, -0.01], "Ga10": [-4.48, -0.39, 2.96], "O231": [4.59, 0.03, 3.05], "Ga13": [4.19, -1.91, 3.44], "O96": [1.67, -4.96, 2.87], "In32": [5.28, 2.49, 2.42], "O206": [3.62, -1.38, 5.13], "O102": [4.29, -3.74, 3.18], "O222": [-4.98, -1.78, 4.13], "In24": [4.45, 0.55, 5.19], "O70": [4.76, 4.47, 3.14], "O93": [-5.39, 2.2, 4.56]}}, "change of HSE06's formation energy in a cell of twice the area, eV": 0.06, "higher_forms_without_the_electronic_search": {"r²SCAN": [{"eV_higher": 0.25, "net_spin_moment_mu_B": 0, "new_bonds_angstrom": {"Zn49–O215": 2.19, "O62–Sc261": 2.28, "O86–O98": 1.48, "O86–Sc261": 2.27, "O94–Sc261": 2.12, "O98–Sc261": 2.11, "O186–Sc261": 1.98, "O244–Sc261": 1.95}, "broken_bonds_angstrom": {"In38–O98": 3.23, "Ga40–O123": 2.65, "Zn49–O98": 4.62}}]}}, {"charge": "0", "formation_energy_eV": {"HSE06": 2.23, "HISS": 2.41, "r²SCAN": 2.12}, "in_HSE06": {"net_spin_moment_mu_B": 1, "atoms": [{"atom": "Sc261", "bonds_angstrom": {"O244": 1.993, "O94": 2.077, "O86": 2.08, "O186": 2.148, "O62": 2.18, "O98": 2.257}, "iao_charge": 1.37}, {"atom": "O230", "bonds_angstrom": {"Zn50": 2.005, "Hf155": 2.126, "In32": 2.349}, "bond_angles_degrees": [101.9, 102.3, 106.3], "iao_charge": -0.77, "iao_charge_in_the_clean_stack": -1.03}, {"atom": "O186", "bonds_angstrom": {"Zn44": 1.977, "Sc261": 2.148, "Hf155": 2.151}, "bond_angles_degrees": [113.8, 118.8, 126.9], "iao_charge": -0.84, "iao_charge_in_the_clean_stack": -0.92}], "new_bonds_angstrom": {"O62–Sc261": 2.18, "O86–Sc261": 2.08, "O94–Sc261": 2.08, "O98–Sc261": 2.26, "O186–Sc261": 2.15, "O244–Sc261": 1.99}, "largest_move_of_a_host_atom_angstrom": {"within 5 Å": 0.19, "beyond": 0.15}, "hirshfeld_spins": {"O230": 0.49, "O186": 0.38}, "hyperfine_couplings_MHz": [{"atom": "O230", "isotope": "O-17", "isotropic": -65.4, "principal_values": [-238.3, 20.5, 21.6]}, {"atom": "O186", "isotope": "O-17", "isotropic": -66.5, "principal_values": [-198.9, -0.5, -0.1]}, {"atom": "Sc261", "isotope": "Sc-45", "isotropic": 29.9, "principal_values": [22.2, 22.3, 45.2]}, {"atom": "O70", "isotope": "O-17", "isotropic": -11.6, "principal_values": [-27.3, -3.8, -3.8]}], "localised_orbitals": [{"eV": 2.11, "spin": "down", "filling": 0.0, "share_on_the_near_atoms": 0.4, "largest_shares": {"O230": 0.42, "O186": 0.33}}], "included_correction_for_periodic_images_eV": 0.0, "near_atoms_angstrom": {"Sc261": [0.0, 0.0, 0.0], "O244": [-0.3, 1.45, -1.33], "O94": [1.17, -1.48, -0.87], "O86": [-1.53, -1.1, -0.88], "O186": [1.73, 1.03, 0.74], "O62": [-1.18, 0.98, 1.55], "O98": [-0.09, -1.79, 1.37], "Hf148": [-0.48, -2.92, -0.53], "Zn53": [2.57, -1.98, 0.44], "In38": [-1.14, -0.74, 3.0], "O189": [2.54, 1.26, -1.88], "O208": [0.68, -0.3, -3.34], "Zn44": [2.41, 0.32, 2.46], "Hf149": [-0.69, 3.35, -0.78], "Ga35": [-0.12, 2.26, 2.69], "Ga31": [-2.81, 1.84, 1.18], "O134": [0.6, 0.55, 3.49], "Hf155": [2.89, 2.52, -0.29], "O230": [2.95, 2.48, 1.84], "Zn50": [2.58, 4.4, 2.3], "In32": [5.21, 2.24, 2.44]}}, "change of HSE06's formation energy in a cell of twice the area, eV": 0.02, "higher_forms_without_the_electronic_search": {"r²SCAN": [{"eV_higher": 0.29, "net_spin_moment_mu_B": 1, "new_bonds_angstrom": {"O62–Sc261": 2.2, "O86–Sc261": 2.12, "O94–Sc261": 2.12, "O98–Sc261": 2.28, "O186–Sc261": 2.01, "O244–Sc261": 1.99}, "broken_bonds_angstrom": {"Zn49–O98": 2.8}}]}}, {"charge": "−1", "formation_energy_eV": {"HSE06": 3.14, "HISS": 3.73, "r²SCAN": 2.35}, "in_HSE06": {"net_spin_moment_mu_B": 0, "atoms": [{"atom": "Sc261", "bonds_angstrom": {"O186": 1.992, "O244": 2.013, "O94": 2.105, "O86": 2.122, "O62": 2.204, "O98": 2.272}, "iao_charge": 1.35}], "new_bonds_angstrom": {"O62–Sc261": 2.2, "O86–Sc261": 2.12, "O94–Sc261": 2.1, "O98–Sc261": 2.27, "O186–Sc261": 1.99, "O244–Sc261": 2.01}, "largest_move_of_a_host_atom_angstrom": {"within 5 Å": 0.1, "beyond": 0.05}, "included_correction_for_periodic_images_eV": 0.06, "near_atoms_angstrom": {"Sc261": [0.01, -0.02, -0.01], "O186": [1.63, 0.93, 0.65], "O244": [-0.36, 1.44, -1.35], "O86": [-1.54, -1.15, -0.91], "O94": [1.17, -1.54, -0.9], "O62": [-1.19, 0.98, 1.54], "O98": [-0.09, -1.83, 1.35], "Hf148": [-0.47, -2.95, -0.53], "Zn53": [2.56, -1.96, 0.45], "In38": [-1.12, -0.75, 2.98], "O189": [2.52, 1.22, -1.89], "O208": [0.67, -0.33, -3.35], "Zn44": [2.44, 0.45, 2.38], "Hf149": [-0.68, 3.33, -0.77], "Ga35": [-0.13, 2.25, 2.69], "Ga31": [-2.81, 1.86, 1.19], "O134": [0.6, 0.56, 3.49]}}, "change of HSE06's formation energy in a cell of twice the area, eV": -0.07}], "to_add_to_HSE06's_formation_energies_eV": {"with Hf from amorphous HfO₂ that is in equilibrium with the element O": -10.39}, "agreement_of_the_functionals": {"formation_energies_of_one_sign": "3 of 3"}, "run_times": ["r²SCAN relaxation in our DFT code (260 atoms): 227 s on 16 vCPUs (AMD EPYC).", "search of the defect's forms with the learned potential PET-MAD, 2 runs (260 atoms): 218 to 294 s each on 16 vCPUs (AMD EPYC).", "r²SCAN single point with a search for lower states in our DFT code (260 atoms): 201 s on 32 vCPUs (AMD EPYC).", "r²SCAN rough single points on the proposed forms in our DFT code, 3 runs (260 atoms): 86 to 404 s each on 16 vCPUs (AMD EPYC 9755, Intel Xeon 6975P-C).", "r²SCAN relaxation in our DFT code, 10 runs (260 atoms): 15 to 50 s each on one H100.", "relaxations with a learned potential, and not DFT, 5 runs (260 atoms): 8 to 16 s each on one shared H100.", "r²SCAN single point with a search for lower states in our DFT code, 3 runs (260 atoms): 19 to 30 s each on one H100.", "HSE06 relaxation in our DFT code (260 atoms): 405 s on 32 vCPUs (AMD EPYC).", "HSE06 single point with a search for lower states in our DFT code (260 atoms): 1,134 s on 32 vCPUs (AMD EPYC).", "HSE06 relaxation in our DFT code, 7 runs (260 to 520 atoms): 22 to 124 s each on one H100.", "HSE06 single point with a search for lower states in our DFT code, 4 runs (260 atoms): 66 to 74 s each on one H100.", "HISS single point with a search for lower states in our DFT code, 3 runs (260 atoms): 98 to 127 s each on one H100.", "HISS single point with a search for lower states in our DFT code (260 atoms): 1,857 s on 32 vCPUs (Intel Xeon).", "TASK single point with a search for lower states in our DFT code, 3 runs (260 atoms): 18 to 22 s each on one H100.", "TASK single point with a search for lower states in our DFT code (260 atoms): 219 s on 32 vCPUs (AMD EPYC).", "HSE06 relaxation in our DFT code (520 atoms): 54 s on one H200."]}